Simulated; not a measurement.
{"formula": "NiAlAtO6", "space_group": "P4_2nm", "property": "Bader charges", "method": {"name": "r²SCAN+U (U = 2.4 eV on Ni), with Bader's analysis of the density", "program": "our DFT code", "known_error": "In our tests on over 100 crystals, our DFT code's and VASP's mean charges of an element differed by 0.01 e in the median, and by about 0.3 e at most, in perchlorates, where our DFT code's match a calculation with all the electrons."}, "notes": ["Sites are numbered by element in the order of the structure's list, and are given only where an element's atoms differ by 0.05 e or more.", "A Bader charge is not an oxidation state: in a salt it's usually smaller, and in an alloy it also counts how the atoms share the space.", "Our own script averages the atoms' charges, and gives any maximum of the density on a bond between two like atoms of a non-metal or metalloid to those atoms.", "The values leave out spin–orbit coupling.", "The remaining notes are on the crystal's structure and ground state.", "Nearly all the compounds of At from which the hull is built are copies of like elements' compounds, so a missing competing phase is likelier than usual.", "Spin–orbit coupling, left out unless a result names it, is strong in At. In our r²SCAN tests it raised four astatides' formation energies by 0.2 eV per At atom, lowered KAtF₄'s by as much, and narrowed the astatides' gaps by up to 0.9 eV.", "In our tests on oxides of divalent Mn or Ni, the gap in r²SCAN with a U was mostly too narrow, by up to 1.8 eV.", "r²SCAN+U can choose the wrong magnetic order, or give one to a crystal that really has none."], "caution": "The crystal's structure or ground state is in some doubt; see the notes after the results.", "values": {"mean_charges_e": {"Ni": 1.43, "Al": 2.6, "At": 3.3, "O": -1.22}, "charges_of_unlike_sites_e": {"O1": -1.2, "O2": -1.2, "O3": -1.26}, "mean_basin_volumes_Å3": {"Ni": 8.3, "Al": 3.3, "At": 11.5, "O": 12.3}}, "structure": {"cell": {"a": 4.611, "c": 9.096}, "sites": [["Ni", "2a", 0, 0, 0], ["Al", "2a", 0, 0, 0.3305], ["At", "2a", 0, 0, 0.6668], ["O", "4c", 0.1909, 0.1909, 0.4928], ["O", "4c", 0.2046, 0.2046, 0.8319], ["O", "4c", 0.1911, 0.1911, 0.174]], "relaxed_in": "r²SCAN+U (U = 2.4 eV on Ni)", "starting_structure": "a guess, made by putting other elements into another crystal's structure, with its cell estimated from like compounds, by learned potentials and a fit to DFT's volumes"}, "ground_state": {"method": "r²SCAN+U", "program": "our DFT code", "energy_above_hull_meV_per_atom": 95, "magnetic_order": "antiferromagnetic"}, "notes_on_the_results": {"notes": ["The remaining notes are on the crystal's structure and ground state.", "The ground state's band edges weren't searched for again with spin–orbit coupling, so its gap with that may be too wide."]}, "run_times": {"this_property": ["Our DFT code, r²SCAN+U single point with Bader charges (36 atoms, 96 k-points, spin-polarised): 2.5 min on 16 vCPUs (Intel Xeon)."]}}